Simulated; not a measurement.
{"formula": "C28H40Cl4N2Nb", "space_group": "P1", "property": "orbital make-up of the electronic states", "method": {"name": "r²SCAN+rVV10, with Löwdin's projections of the states", "program": "our DFT code", "known_error": "In our tests on 61 crystals, our DFT code and VASP agreed within 0.05 eV on a centre and 1 point on a share nine times in ten, but another choice of orbitals often changes a share by 10 to 60% of itself, and typically moves a centre by 0.1 eV, or by 0.3 for an early metal's d and 0.7 for a metal's p."}, "notes": ["Our DFT code projects the states on free atoms' orbitals, made orthogonal by Löwdin's method, and our own script averages over energy, so counts and shares are approximate.", "A shell's centre is the mean energy of the middle 80% of its filled states, over all its element's atoms, and its marks are the means around their 10% and 90% points. Its count includes its share of the bonds, so a formally empty shell has one too.", "What a shell has below the lowest energy that is counted, as in the 2s bands of N, O and F, is left out, so its count can be short.", "Energies are from the valence-band top, and states are counted down to −12 eV. A shell may have gaps between its marks, so its centre is a mean and needn't be a level. Weight in a distant band can pull a mark far out, and the centre too.", "The shares of the highest filled and the lowest empty state are means over any states that are degenerate with them. Those within 0.3 eV can differ, since a flatter band nearby can outweigh that state.", "The rest of the states lies in shells that aren't named, such as most elements' outer s, or in no orbital, as between the atoms. Most metals' empty p shells aren't projected on, so their neighbours' counts and shares take in part of that weight.", "The remaining notes are on the crystal's structure and ground state.", "r²SCAN+rVV10 can choose the wrong magnetic order, or give one to a crystal that really has none."], "caution": "The crystal's structure or ground state is in some doubt; see the notes after the results.", "values": {"filled_shells": {"N 2p": {"electrons_per_atom": 3.5, "centre_eV": -5.56, "lower_mark_eV": -9.3, "upper_mark_eV": -2.4}, "H 1s": {"electrons_per_atom": 0.7, "centre_eV": -5.06, "lower_mark_eV": -9.0, "upper_mark_eV": -2.8}, "Nb 4d": {"electrons_per_atom": 3.0, "centre_eV": -4.12, "lower_mark_eV": -6.1, "upper_mark_eV": -1.0}, "C 2p": {"electrons_per_atom": 2.9, "centre_eV": -4.91, "lower_mark_eV": -8.7, "upper_mark_eV": -1.8}, "Cl 3p": {"electrons_per_atom": 5.4, "centre_eV": -3.2, "lower_mark_eV": -4.7, "upper_mark_eV": -2.0}}, "shares_within_0.3_eV_of_the_valence_band_top_percent": {"Nb 4d": 33, "C 2p": 27, "Cl 3p": 19, "N 2p": 15, "H 1s": 3, "the rest": 2}, "shares_within_0.3_eV_of_the_conduction_band_bottom_percent": {"C 2p": 36, "Nb 4d": 28, "N 2p": 19, "Cl 3p": 10, "H 1s": 4, "the rest": 3}, "shares_of_the_highest_filled_state_percent": {"Nb 4d": 33, "C 2p": 27, "Cl 3p": 19, "N 2p": 15, "H 1s": 3, "the rest": 3}, "shares_of_the_lowest_empty_state_percent": {"C 2p": 35, "Nb 4d": 28, "N 2p": 19, "Cl 3p": 10, "H 1s": 5, "the rest": 3}, "other_spins_edge_below_the_valence_band_top_eV": 0.74, "other_spins_edge_above_the_conduction_band_bottom_eV": 0.37, "top_and_bottom_have_opposite_spins": true}, "structure": {"cell": {"a": 8.777, "b": 8.856, "c": 10.599, "alpha": 83.17, "beta": 71.31, "gamma": 67.44}, "sites": [["N", "1a", -0.0029, 0.0011, 0.0006], ["N", "1a", 0.1949, 0.9383, 0.7593], ["H", "1a", 0.0642, 0.1969, 0.6526], ["H", "1a", 0.0736, 0.1599, 0.155], ["H", "1a", 0.0785, 0.2118, 0.3604], ["H", "1a", 0.1276, 0.4978, 0.2294], ["H", "1a", 0.1144, 0.4383, 0.5427], ["H", "1a", 0.1349, 0.742, 0.0996], ["H", "1a", 0.1577, 0.2653, 0.0135], ["H", "1a", 0.1672, 0.7766, 0.3724], ["H", "1a", 0.2675, 0.8521, 0.2207], ["H", "1a", 0.2794, 0.3207, 0.4069], ["H", "1a", 0.2958, 0.0806, 0.061], ["H", "1a", 0.3112, 0.2994, 0.5651], ["H", "1a", 0.3254, 0.6394, 0.2451], ["H", "1a", 0.3455, 0.2032, 0.7865], ["H", "1a", 0.3692, 0.0618, 0.314], ["H", "1a", 0.3551, 0.4824, 0.6613], ["H", "1a", 0.3873, 0.6715, 0.7995], ["H", "1a", 0.4257, 0.3831, 0.157], ["H", "1a", 0.4669, 0.0273, 0.6829], ["H", "1a", 0.4712, 0.0235, 0.8493], ["H", "1a", 0.493, 0.3802, 0.7608], ["H", "1a", 0.485, 0.4404, 0.9882], ["H", "1a", 0.5165, 0.2331, 0.0301], ["H", "1a", 0.5523, 0.3391, 0.3294], ["H", "1a", 0.5829, 0.4024, 0.5886], ["H", "1a", 0.6033, 0.7925, 0.263], ["H", "1a", 0.6241, 0.5276, 0.191], ["H", "1a", 0.6535, 0.5939, 0.4434], ["H", "1a", 0.6192, 0.1385, 0.5049], ["H", "1a", 0.6619, 0.7154, 0.7486], ["H", "1a", 0.6937, 0.5087, 0.7929], ["H", "1a", 0.683, 0.5655, 0.0185], ["H", "1a", 0.7638, 0.5625, 0.6246], ["H", "1a", 0.794, 0.2718, 0.9685], ["H", "1a", 0.8442, 0.4578, 0.0956], ["H", "1a", 0.8555, 0.8714, 0.4454], ["H", "1a", 0.9056, 0.3286, 0.4926], ["H", "1a", 0.9167, 0.6167, 0.2215], ["H", "1a", 0.9595, 0.1153, 0.4865], ["H", "1a", 0.9715, 0.6152, 0.3688], ["Nb", "1a", 0.9617, 0.879, 0.8492], ["C", "1a", 0.0129, 0.2112, 0.4672], ["C", "1a", 0.0193, 0.6136, 0.26], ["C", "1a", 0.0777, 0.7573, 0.2071], ["C", "1a", 0.1271, 0.0536, 0.9663], ["C", "1a", 0.1381, 0.1853, 0.5473], ["C", "1a", 0.164, 0.1445, 0.0553], ["C", "1a", 0.2157, 0.3183, 0.5138], ["C", "1a", 0.217, 0.7566, 0.2649], ["C", "1a", 0.2379, 0.018, 0.8316], ["C", "1a", 0.2772, 0.0159, 0.5223], ["C", "1a", 0.3052, 0.8995, 0.6231], ["C", "1a", 0.3869, 0.9732, 0.3932], ["C", "1a", 0.3892, 0.0697, 0.7837], ["C", "1a", 0.4425, 0.7478, 0.597], ["C", "1a", 0.4783, 0.4627, 0.6768], ["C", "1a", 0.4849, 0.6252, 0.7046], ["C", "1a", 0.5195, 0.8219, 0.3641], ["C", "1a", 0.5217, 0.3444, 0.0598], ["C", "1a", 0.5469, 0.711, 0.4656], ["C", "1a", 0.6557, 0.2209, 0.3026], ["C", "1a", 0.661, 0.6021, 0.7186], ["C", "1a", 0.6927, 0.1085, 0.4014], ["C", "1a", 0.7029, 0.3155, 0.0663], ["C", "1a", 0.7144, 0.4754, 0.0949], ["C", "1a", 0.7499, 0.1864, 0.1689], ["C", "1a", 0.8258, 0.9585, 0.3677], ["C", "1a", 0.886, 0.0342, 0.1372], ["C", "1a", 0.9262, 0.9185, 0.2359], ["Cl", "1a", 0.0136, 0.7615, 0.6464], ["Cl", "1a", 0.1, 0.6093, 0.9201], ["Cl", "1a", 0.7005, 0.8774, 0.0035], ["Cl", "1a", 0.7912, 0.128, 0.7707]], "relaxed_in": "r²SCAN+rVV10", "starting_structure": "a measured one from the Crystallography Open Database"}, "ground_state": {"method": "r²SCAN+rVV10", "program": "our DFT code", "energy_above_hull_meV_per_atom": 110, "magnetic_order": "ferromagnetic", "kind_of_order_is_decided_in_this_method": false}, "notes_on_the_results": {"notes": ["The remaining notes are on the crystal's structure and ground state.", "The magnetic order is undecided, since the lowest states are too close to rank with confidence.", "Where a spin is spread over several atoms, as here, the gap in r²SCAN+rVV10 was typically about half of HSE06's in our tests."]}, "run_times": {"this_property": ["Our DFT code, r²SCAN+rVV10 single point with density of states (75 atoms, 48 k-points, 294-point k-mesh for the density of states, spin-polarised): 18 min on 16 vCPUs (Intel Xeon)."]}}